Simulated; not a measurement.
{"formula": "CuRh2F11", "space_group": "Iba2", "property": "effective masses", "method": {"name": "r²SCAN+rVV10 without spin–orbit coupling or phonons, as the bare bands' conductivity masses, averaged over each edge's carriers at 300 K", "program": "The DFT code and BoltzTraP2 26.3.1", "known_error": "Our tests don't cover masses that fail their checks, or that are from a gap under 0.1 eV."}, "notes": ["Values are capped at 50 mₑ. A heavier mass is only rough, and the interpolation's noise can make it far too light.", "The remaining notes are on the crystal's structure and ground state.", "Without a U, the gap in r²SCAN+rVV10 of a compound with moments on an open d shell can be several times too narrow.", "r²SCAN+rVV10 can choose the wrong magnetic order, or give one to a crystal that really has none."], "caution": "Some of these results are doubtful; see the notes after them.", "structure": {"cell": {"a": 7.317, "b": 10.957, "c": 9.551}, "sites": [["Cu", "4a", 0, 0, 0], ["Rh", "8c", 0.1906, 0.4028, 0.2043], ["F", "4b", 0, 0.5, 0.3014], ["F", "8c", 0.0435, 0.3848, 0.0513], ["F", "8c", 0.1027, 0.2656, 0.2892], ["F", "8c", 0.1246, 0.1769, 0.6035], ["F", "8c", 0.1434, 0.0767, 0.8624], ["F", "8c", 0.1905, 0.0465, 0.13]], "relaxed_in": "r²SCAN+rVV10", "starting_structure": "a calculated one from the Alexandria database"}, "values": {"electron_mass_mₑ": null, "hole_mass_mₑ": null}, "ground_state": {"method": "r²SCAN+rVV10", "program": "dft", "energy_above_hull_meV_per_atom": 83, "magnetic_order": "ferromagnetic", "kind_of_order_is_decided_in_this_method": false}, "notes_on_the_results": {"notes": ["Carrier masses, by BoltzTraP2 on the DFT code's bands in r²SCAN+rVV10 without spin–orbit coupling, whose gap is 0.08 eV. They are averaged over the carriers in all of a band edge's valleys at 300 K, with one relaxation time. Below, k is in the reciprocal axes of the conventional cell. The figures in these notes are only a guide, and aren't given as values.", "Electrons, whose edge lies at the zone-boundary point k = (0, 1, 0): 21.6 mₑ along c, 32.1 along a and 37.6 along b, with a harmonic mean of 28.8. Within the layers the mass runs from 21.6 mₑ along c to 32.1 along a, with a harmonic mean of 25.8. Their density-of-states mass, that of one band with both spins which would hold as many carriers as all their valleys do, is 8.51 mₑ. At the edge's own wavevector, the next band of its spin lies 0.13 eV higher. Among the states within 0.1 eV of the edge, that vertical distance falls to zero. The other spin's edge lies about 2.11 eV higher.", "Holes, whose edge lies at the zone-boundary point k = (0, 1, 0): 9.45 mₑ along a, 15.0 along c and 98 along b, with a harmonic mean of 16.4. Within the layers the mass runs from 9.45 mₑ along a to 15.0 along c, with a harmonic mean of 11.6. Their density-of-states mass, that of one band with both spins which would hold as many carriers as all their valleys do, is 10.4 mₑ. At the edge's own wavevector, the next band of its spin lies 0.10 eV lower. Among the states within 0.1 eV of the edge, that vertical distance falls to zero. The other spin's edge lies about 0.40 eV lower.", "With a gap under 0.1 eV the masses are unsure, since a slight error in the levels could close it, or change a light mass greatly.", "The remaining notes are on the crystal's structure and ground state.", "The crystal's relaxation began in space group Ibam with 28 atoms in the primitive cell, and didn't keep that symmetry.", "The magnetic order is undecided, since the lowest states are too close to rank with confidence.", "The ground state leaves out spin–orbit coupling, which is strong on Rh, and can change or remove the moments, and with them the order and any gap."]}, "run_times": {"this_property": ["r²SCAN+rVV10 single point with band energies, 8 runs (28 atoms, 256 k-points, spin-polarised): from 51 s (bands at 5 k-points) to 2.7 min (bands at 160 k-points) on 16 vCPUs (AMD EPYC), summing to 14 min.", "BoltzTraP2, band interpolation and Boltzmann transport (28 atoms, 14 bands, 117 irreducible k-points): 7 s on 4 vCPUs (AMD EPYC).", "Together these used 3.6 vCPU-hours."]}}